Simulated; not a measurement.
{"formula": "Tb2O(SeO3)2", "space_group": "P4_2/ncm", "property": "refractive index and optical absorption", "method": {"name": "r²SCAN by independent particles, moved to HSE06's gap, without excitons, local fields, phonons or spin–orbit coupling", "program": "our DFT code", "known_error": "We have no test with 4f electrons held in the core, and in our tests on 54 other crystals with direct gaps over 1.2 eV, it missed the refractive index measured below the gap by 3% on average."}, "notes": ["The 4f electrons of Tb are held in the core, so every transition from or to them is missing, and the real crystal can absorb light below these onsets.", "The remaining notes are on the crystal's structure and ground state.", "Tb is calculated as trivalent, with its 4f electrons held in the core, so their moment and levels are left out. Its PAW file is pslibrary's, regenerated with an added f projector that was set by agreement with VASP.", "Tb's filled 4f level can really lie above the anions' bands, and narrow the gap greatly.", "The gap in r²SCAN is usually too narrow, unless a real 4f level lies inside it."], "structure": {"origin_choice": 2, "cell": {"a": 10.602, "c": 5.218}, "sites": [["Tb", "8g", 0.1279, 0.8721, 0.5], ["Se", "8i", 0.128, 0.128, 0.0353], ["O", "4b", 0.75, 0.25, 0.75], ["O", "8i", 0.0648, 0.0648, 0.3079], ["O", "16j", 0.0024, 0.6794, 0.6269]], "relaxed_in": "r²SCAN", "starting_structure": "a measured one from the Crystallography Open Database"}, "values": {"refractive_index_at_long_wavelengths": 1.96, "electronic_permittivity": 3.83, "refractive_index_at_589_nm": 1.99, "refractive_index_at_589_nm_by_polarisation": {"across c": 1.97, "along c": 2.04}, "birefringence_at_long_wavelengths": 0.066, "birefringence_at_589_nm": 0.073, "abbe_number": 40, "onset_of_direct_absorption_at_1_per_μm_eV": 4.93, "onset_above_band_gap_eV": 0.3, "onset_of_direct_absorption_at_10_per_μm_eV": 5.94, "direct_absorption_at_589_nm_per_μm": 0, "efficiency_of_an_ideal_solar_cell_0.5_μm_thick_by_direct_absorption_percent": 0.0}, "ground_state": {"method": "r²SCAN", "program": "our DFT code", "energy_above_hull_meV_per_atom": 0, "magnetic_order_without_4f_moments": "none"}, "notes_on_the_results": {"notes": ["Every transition is moved up by 0.97 eV, which makes the least direct gap 4.63 eV, as in HSE06. That is also its band gap.", "The transition across r²SCAN's least direct gap, at Γ, is forbidden or nearly so: its Kane energy 2|p|²/m is under 0.01 eV. The first transition at that point whose mean Kane energy is 1 eV or more lies 0.48 eV higher.", "Direct absorption that is under 1 per μm, but can still matter in a thick piece, begins at the least direct gap of 4.63 eV.", "Some polarisation reaches 1 per μm at 4.90 eV, and at 5.14 eV all of them do, a spread of 0.24 eV. By axis, it is first reached at 5.14 eV across c and 4.90 eV along c.", "Up to 12 eV, the mean ε₂, smoothed by 0.1 eV, has a peak of 4.8 at 8.4 eV.", "The onsets share the error of HSE06's gap. In our tests on crystals other than halides to which it gave 4 to 6 eV, HSE06 missed 14 measured band gaps by 0.4 eV on average, nearly always too narrow, and 28 edges of absorption by as much, either way."]}, "run_times": {"this_property": ["Our DFT code, HSE06 single point with band energies (44 atoms, 8 k-points, bands at 2 k-points): 4.3 min on 16 vCPUs (AMD EPYC).", "Our DFT code, r²SCAN single point with independent-particle optics (44 atoms, 32 k-points, 359 bands, k·p interpolation between the k-points): 3.9 min on 4 vCPUs (AMD EPYC).", "Our DFT code, r²SCAN single point with independent-particle optics (44 atoms, 32 k-points, 1 k-point for the optics, 114 empty bands): 74 s on 4 vCPUs (AMD EPYC).", "Together these used 89 vCPU-minutes."]}}